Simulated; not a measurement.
{"formula": "LiCaCrF6", "space_group": "P312", "property": "relaxed structure and formation energy", "method": {"name": "r²SCAN+U (U = 1 eV on Cr)", "program": "dft", "known_error": "On oxides and halides with a U in our tests, it missed measured formation enthalpies by 0.03 eV per atom and volumes by 1% on average. Its competing phases and elements may have used any of our builds. Put on one zero, their energies agreed within 0.13 meV per atom in nine of ten, but about one magnetic run in fifty ended in another state."}, "notes": ["A learned potential took the relaxation's first steps, and DFT finished it. No distortion of lower symmetry was looked for, except any that an order of spins or orbitals brings, so the crystal may be unstable against one.", "The hull is built from a list of measured and predicted phases of these elements, in the same method. Most of those were relaxed by a learned potential and then loosely by DFT, which in a few left the potential's cell as it was.", "The energies of the metals with a U, and of O₂, F₂ and Cl₂, each have a shift that is fitted to measured formation enthalpies.", "In our tests on fluorides of Cr and Co, the method favoured the metal's higher valence by about 0.2 eV per metal atom, which bears on the energy above the hull.", "The formation energy is relative to bcc Li, fcc Ca, Cr's fitted energy and F₂'s fitted energy.", "In our tests on five chlorides and bromides, the gap in r²SCAN with a U was up to 1.5 eV too narrow. We have tested no fluoride, whose gap may be several eV too narrow.", "r²SCAN+U can choose the wrong magnetic order, or give one to a crystal that really has none."], "caution": "Some of these results are doubtful; see the notes after them.", "structure": {"cell": {"a": 5.082, "c": 4.899}, "sites": [["Li", "1a", 0, 0, 0], ["Ca", "1d", "1/3", "2/3", 0.5], ["Cr", "1e", "2/3", "1/3", 0], ["F", "6l", 0.3478, 0.0298, 0.2191]], "relaxed_in": "r²SCAN+U (U = 1 eV on Cr)", "before_relaxation": {"source": "a calculated one from the Alexandria database", "space_group": "P312", "cell": {"a": 5.189, "c": 4.946}, "sites": [["Li", "1a", 0, 0, 0], ["Ca", "1d", "1/3", "2/3", 0.5], ["Cr", "1e", "2/3", "1/3", 0], ["F", "6l", 0.3488, 0.0288, 0.2204]]}}, "values": {"formation_energy_eV_per_atom": -3.508, "energy_above_hull_meV_per_atom": 0, "band_gap_eV": 4.21, "gap_is_direct": false, "least_direct_gap_eV": 4.23, "density_g_per_cm3": 3.23, "volume_Å3_per_atom": 12.18, "magnetic_order": "ferromagnetic", "kind_of_order_is_decided_in_this_method": false, "net_moment_μB_per_formula_unit": 3.0, "dimensions_of_bonding": 3, "is_polar": false, "nearest_neighbours_Å": {"Cr–F": 1.91, "Li–F": 2.01, "Ca–F": 2.27}, "neighbours": {"Li": "6 F at 2.01 Å [LiF₆ octahedron, angles 81 to 94°]", "Ca": "6 F at 2.27 Å [CaF₆ octahedron, angles 87 to 95°]", "Cr": "6 F at 1.91 Å [CrF₆ octahedron]", "F": "1 Cr at 1.91 Å, 1 Li at 2.01 Å and 1 Ca at 2.27 Å"}, "shortest_distances_of_other_pairs_Å": {"Li–Cr": 2.93, "Li–Ca": 3.82, "Ca–Cr": 3.82}, "lowest_mixture_of_other_formulas": [{"formula": "LiCrF4", "space_group": "P2_1/c", "share_of_atoms": 0.667, "formation_energy_eV_per_atom": -3.106, "structure_is_by_analogy": true}, {"formula": "CaF2", "space_group": "Fm-3m", "share_of_atoms": 0.333, "formation_energy_eV_per_atom": -4.259, "structure_is_from": "the Materials Project"}], "energy_above_that_mixture_meV_per_atom": -18}, "notes_on_the_results": {"notes": ["The lowest orders that were compared lie within 1 meV per magnetic atom of each other, so in this method the crystal would order only below about 10 K, if at all, unless other pairs of spins couple more strongly.", "Through its 6 F, Li shares edges with 3 Cr, and corners with 6 Ca. Through its 6 F, Ca shares corners with 6 Li and 6 Cr. Through its 6 F, Cr shares edges with 3 Li, and corners with 6 Ca.", "Another structure of this formula, one from the Materials Project in space group P-31c, is level with the crystal, and has nearly the same volume.", "The magnetic order is undecided, since the lowest states are too close to rank with confidence.", "The gap depends on the order: in r²SCAN+U and on the same k-points, another state, with opposed spins and no net moment, has a gap that is 0.11 eV wider.", "Occupations of the d shells' natural orbitals, out of 1 for each spin, with U = 1 eV on Cr: Cr, majority 0.98 × 2, 0.97, 0.24 × 2 and minority 0.20 × 2, 0.09 × 3.", "The band gap is indirect, from L to a point near k = (0.64, −0.31, 0.27). Both edges of the gap belong to the majority spin. The least direct gap within one spin lies at L. Here k is in the reciprocal axes of the conventional cell."]}, "run_times": {"relaxation_and_ground_state": ["The learned potential PET-OMat, first guess at the structure, which DFT may not use (9 atoms): 12 s on 4 vCPUs (AMD EPYC).", "r²SCAN+U single point, 10 runs: from 9 s (9 atoms, 96 k-points, light settings) to 38 s (9 atoms, 8×8×8 k-mesh, spin-polarised) on 4 vCPUs (Intel Xeon), summing to 3.4 min.", "r²SCAN+U single point, 4 runs (spin-polarised): from 12 s (18 atoms, 256 k-points) to 2.2 min (36 atoms, 128 k-points) on 16 vCPUs (Intel Xeon), summing to 3.1 min.", "r²SCAN+U relaxation (9 atoms, 96 k-points, spin-polarised, 5 steps): 27 s on 4 vCPUs (Intel Xeon).", "r²SCAN+U single point with band energies (9 atoms, 8×8×8 k-mesh, bands at 83 k-points, spin-polarised): 45 s on 16 vCPUs (Intel Xeon).", "r²SCAN+U single point with band energies, 2 runs (9 atoms, 8×8×8 k-mesh, spin-polarised): 37 s (bands at 12 k-points) and 42 s (bands at 38 k-points) on 4 vCPUs (Intel Xeon).", "Together these used 84 vCPU-minutes."]}}